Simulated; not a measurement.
{"formula": "Ba3Sr4(BO3)3F5", "space_group": "P6_3mc", "property": "spin–orbit splittings at the band edges", "method": {"name": "r²SCAN with spin–orbit coupling", "program": "dft", "known_error": "In our tests on 11 semiconductors with no atom heavier than tellurium, r²SCAN's split-off energies were typically 5% under the measured ones (in Carrier and Wei, arXiv:cond-mat/0403409), while its gaps are usually too narrow, and its spin splittings have had only one test against measurement (Sakano et al., arXiv:1205.3005)."}, "notes": ["The bands, and so the gap, were made self-consistent with spin–orbit coupling, with no atom moved.", "The remaining notes are on the crystal's structure and ground state.", "The gap in r²SCAN is typically 20 to 30% too narrow, by our tests."], "caution": "The crystal's structure or ground state is in some doubt; see the notes after the results.", "structure": {"cell": {"a": 10.732, "c": 7.048}, "sites": [["Ba", "6c", 0.1409, 0.8591, 0], ["Sr", "2b", "1/3", "2/3", 0.2306], ["Sr", "6c", 0.4642, 0.5358, 0.6581], ["B", "6c", 0.1889, 0.8111, 0.4383], ["O", "6c", 0.1657, 0.8343, 0.6241], ["O", "12d", 0.0906, 0.402, 0.3444], ["F", "2a", 0, 0, 0.3993], ["F", "2b", "1/3", "2/3", 0.579], ["F", "6c", 0.4223, 0.5777, -0.0169]], "relaxed_in": "r²SCAN", "starting_structure": "a measured one from the Crystallography Open Database"}, "values": {"r²SCAN_gap_without_the_coupling_eV": 5.05, "r²SCAN_gap_with_the_coupling_eV": 5.05, "valence_top_at": "M", "conduction_bottom_at": "Γ", "valence_spin_splitting_meV": 0, "valence_spin_splitting_coefficient_α_eV_Å": "under 0.05", "conduction_spin_splitting_meV": 0, "conduction_spin_splitting_coefficient_α_eV_Å": "under 0.05"}, "ground_state": {"method": "r²SCAN", "program": "dft", "energy_above_hull_meV_per_atom": 0, "magnetic_order": "none"}, "notes_on_the_results": {"notes": ["Without the coupling, neither edge is a threefold level that lies clear of the other bands, so no split-off energy is given.", "Spins at the valence edge: the band's two branches lie within 1 meV of each other. Near M they have no splitting that is linear in k, or one with a coefficient under 0.05 eV Å. The fit gives about 0.006, which is too small to be resolved here.", "Spins at the conduction edge: the band's two branches lie within 1 meV of each other. Near Γ they have no splitting that is linear in k, or one with a coefficient under 0.05 eV Å. The fit gives about 0.023, which is too small to be resolved here.", "The remaining notes are on the crystal's structure and ground state.", "The crystal's relaxation moved far from the starting structure."]}, "run_times": {"this_property": ["r²SCAN+SOC single point with band energies (48 atoms, 36 k-points, with a search for the band edges over many further k-points): 3.9 min on 16 vCPUs (AMD EPYC)."]}}